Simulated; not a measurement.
{"film": "CuAl", "face": "η₂-CuAl(001)", "precursor": "Cu(hfac)(cod)", "co_reactants": ["AlI3", "H2"], "abbreviations": {"cod": "1,5-cyclooctadiene, C8H12", "Hhfac": "hexafluoroacetylacetone (enol), C5H2O2F6", "hfac": "hexafluoroacetylacetonate, C5HO2F6"}, "about": "A calculated cycle of thermal atomic layer deposition (ALD), in growth on one face of the film itself, so it says nothing of nucleation on another material. Its values are calculated, and use a measurement only where they say so. The precursor and the process may never have been tried, and volatility wasn't calculated. * marks an adsorbed species, (g) a gas and (s) a solid. Formulas show which atoms are joined, and no multiple bonds.", "caveat": "In rev-vdW-DF2's tests of this slab with Cl, CO and an adatom, a finer k-mesh than the energies' moved an energy of adsorption by up to 0.02 eV (1.6%), a wider cell (where the site was the same) by 0.01 eV (1.1%), and more held layers by 0.05 eV (3.6%), where the percentages are of those energies' mean size. The film is taken to be this form of the crystal, though it may grow in another, or be amorphous.", "series": ["Thermal ALD on η₂-CuAl(001) with AlI3 and then H2, in which the metal's precursor changes", "Thermal ALD on η₂-CuAl(001) from Cu(hfac)(cod), in which the co-reactant changes", "Thermal ALD from Cu(hfac)(cod) and AlI3 and then H2, in which the film or its face changes"], "conditions": "Cu(hfac)(cod) at 10 Pa for 2 s, then AlI3 at 100 Pa for 10 s, then H2 at 100 Pa for 10 s, each followed by 5 s in vacuum. Single AlI3 units are in equilibrium with larger molecules, which are taken to land as such units with no barrier.", "method": {"slab": "The slab was cut from the crystal at rev-vdW-DF2's lattice (a = 12.064, b = 4.085, c = 6.914 Å), and is 11.3 Å thick, with its lowest 70% of atoms held and Al and Cu outermost. That cell is monoclinic, with β = 124.9°. In rev-vdW-DF2 it had the lowest surface energy of 43 endings of 6 low-index faces that aren't polar, each in its smallest cell, at chemical potentials midway between those of the film's equilibria with its two neighbouring solids.", "dft": "Plane-wave PAW DFT in our DFT code. Each adsorbed fragment and each step was calculated alone on a slab about 11 to 14 Å wide. Learned potentials proposed poses and paths, and rev-vdW-DF2 gave the structures and the adsorbates' harmonic vibrations. r²SCAN+rVV10, optB88-vdW and RPBE are single points on those. optB88-vdW is close kin to rev-vdW-DF2, so their agreement shows little. RPBE has no dispersion, and can leave a molecule unbound on those structures, which acts as a false barrier to its landing, so its kinetics means little for bulky precursors.", "network": "The steps were listed by rule: the loss of each ligand, the scissions of small fragments, chosen transfers of H and of ligands, and the ways to volatile products. A step outside that list may be faster. A metal complex or silane that any of our cycles doses is taken only in the pose in which it lands, even where a step makes it on the face. Some have a form that is lower by 0.2 to about 2 eV, so such a step can be far too slow. A larger ligand breaks down only by the one or two routes that a rough search with the learned potential PET-MAD found easiest, and takes H in one order. That choice matters: for one Ru precursor, adding other cycles' carbon fragments cut the growth 7 to 600 times, and the precursor's own deposition thousands of times. The co-reactant by itself runs on all this cycle's steps, which depend on the precursor's ligands, so its own deposit, and whether growth counts as self-limited, can differ greatly between cycles on one face.", "rates": "Harmonic transition-state theory, on the adsorbates' own modes less a saddle's lowest, with those under 50 cm⁻¹ raised to that, and ideal gases with their full entropy. There's no tunnelling, and equivalent paths count once. Diffusion and a molecule's landing in its adsorbed state are assumed to have no barrier. An atom joins or leaves a solid, with no barrier, as a bare adatom. On a flat face a lone one usually lies well above the solid, so the last ligand may leave more easily at a real step or island. A metal atom can also do so with one of the face's O, as at a kink, and in a further run with one halogen. Either can give etching, which may or may not be real. Where DFT's layers of a compound film's own elements, or of Al or Zn, gather into islands, atoms also pass straight between those and the solids, which can speed etching as well as growth, though a step's values are a lone adatom's. Other atoms first have to leave theirs.", "simulation": "Our own mean-field rate equations, with 15 sites a nm² and nothing fitted to measurements, ran from the clean face for up to 100 cycles. Residues can go on building up for thousands, so even a growth that isn't marked as still changing may later fall, or stop. By-products never return, one with a metal, Si or B but no C or H leaves no faster than its vapour pressure in that functional allows (where it isn't also a reactant, and the calculated solids and 100 Pa of O2 can make it up; RPBE's is often many powers of ten above the others', and can give false etching), and the face keeps its structure. In a cycle, residues stay on top and block the face, and a solid that their chemical potentials favour is only noted. The precursor was also run by itself, on the steps that all its cycles on this face share, and once more with its metal's carbides, nitrides, oxides and phosphides free to grow and one atomic layer of the film within reach. Any carbon of its own can also become graphite, with no barrier, in a third such run, and in no other. In those three its own O, and its N except on a nitride, are crowded as its other fragments are. No other solid has a surface of its own, so the model can miss the growth of an oxide that ends a real window. The cycles ended sooner only where they repeated exactly, or were very slow to integrate. Any others are marked as still changing if their deposit varied by over 5% plus 0.005 atoms a nm² in the last 30, unless they swing. A swing's mean can depend on the time steps. The metal and each calculated compound of the film's two elements can grow, with no barrier to nucleation or to mixing, though a bare metal atom reaches a compound only through its pure solid, and one atomic layer of the earlier film can react in each cycle, or in the whole of a reactant's run by itself. Many windows rest on that depth. Bare foreign adatoms that are under 1e-20 a site name no solid, unless the face also holds islands of them, or bare carbon chains.", "crowding": "A fragment's binding weakens as in DFT's layers of it, or of one with the same two or more atoms other than H, and steeply beyond the densest, which a small cell can make too sharp for a large ligand. Any other, and NH3, is raised by the layer's spreading pressure times its van der Waals footprint, and if it's volatile by at most its binding. Any attraction in DFT's layers is left out, unless single atoms gather into islands. A gas with a calculated vapour pressure counts as volatile above 1e-4 Pa, a sharp switch that can itself start or stop the growth. Only this cycle's own layers lend their curves, so another cycle on this face may crowd the same fragment differently. A molecule that may lie on top of the layer takes almost no room, so one that evaporates slowly can pile up past a layer. A metal complex's saddle is raised as its reactants are, and any other by the mean of its two sides. There are no hydrogen bonds between unlike species, so NH3 and H2O are hindered too much. In 5678 of our rev-vdW-DF2 calculations of a fragment or a saddle in a layer of another, made after this rule was chosen, the mean rise was 0.52 eV, and 0.80 eV by this rule, whose mean error was 0.50 eV (77% of the rises' mean size). 40% of those layers were of O, CO, Cl or F, and 75% on pure metals. A full layer can jam, since a step's products need their whole size in it, which can give a false lack of growth. Growth can be very sensitive to those sizes: making one residue 7% smaller cut one cycle's a hundredfold, and giving fragments that differ only in H their own sizes, in place of one, moved some onsets by over 200 K, in several functionals alike. The model also assumes that H crowds only H, that bare metal atoms crowd only each other, that a co-reactant's own O, N, halogen, Si, B, Al or Zn species crowd only each other (but for O beside a halide or oxide precursor), and that all the rest crowd each other. In DFT's layers those groups do crowd each other. The assumption stands in for a real layer's defects and for reactions on top of it, so the groups' amounts can add up to more than a real face holds. One further run has a single group. Where a layer was calculated in two cells, and its lone fragment binds more strongly in the wider one than in the narrower, that gain is left out, as is any smaller repulsion."}, "checks_against_measurements": ["This model missed our pass mark against published processes (70% of each outcome right, and temperatures within 50 K, better than guessing their median and 75% in order). So did an earlier version, whose cases guided its changes. It ran at its own doses, on flat faces, and is fitted to no case, but wasn't built blind to any. Growth counted, self-limited or not, at any temperature that the paper tried, unless one foreign solid stayed favoured. The figures are rev-vdW-DF2's. Its new cases are too few for a pass. Of 6 processes that grew the metal, it grew it in 3, but all of those are just old cases with one more dose. In 6 that grew an oxide or a nitride, it grew no metal, but nothing else either. For 7 precursors, its temperatures of decomposition were a mean 219 K from the published ones (42% of the absolute temperature; +162 K with its sign), or 120 K (23%; +40 K) if their carbon can become graphite, against 85 K for guessing their median. Many of the published ones are only upper bounds, and one is disputed. On the old cases, which are no test of the changes, it grew the metal in 19 of the 24 that did (RPBE in 4, and rev-vdW-DF2 in 2 if every adsorbate crowds every other), and wrongly in 3 of the 11 that didn't. It was off by 78 K (16%; +58 K) in 18 lowest reported temperatures of growth, against 47 K for guessing, and by 267 K (50%; +255 K) in 8 of decomposition, or 126 K (24%; +37 K) with graphite, against 86 K. Temperatures outside 50 to 650 °C count as those ends, and without graphite 9 of the 15 precursors didn't decompose below 650 °C. Most of the processes that grew the metal burn the ligands of Ru, Rh or Ir, and none confirms the model's growth from a chloride, or of a silicide or an aluminide.", "The model also missed our pass mark on published processes for Co, Cu, Ni, Pt, W and four nitrides, with no silicide or aluminide among them. They were listed beforehand, but the model was then changed after runs on closely related cycles, and a few weren't calculated. In rev-vdW-DF2 it grew the metal in 13 of 15 that did (7 if every adsorbate crowds every other, and 4 in RPBE), though two of those were only a Cu precursor's own decomposition. The count stayed at 13 until more of nitrogen's steps were added, which made it 14, but that came after these results had been seen, so the gain is no test. It grew the metal in just 2 of 12 more that had been set aside as poorer tests. It grew a conducting nitride in 2 of 10 that did, and only from 450 °C. Of 28 that gave an oxide, another nitride or nothing, it wrongly grew the conductor in 11 (4 with that crowding), and nothing in 14. With O₂ or O₃ as the only co-reactant, all 12 processes of Co, Cu, Ni and W really gave oxides, but it gave the metal in 7. It was off by a mean 122 K (23% of the absolute temperature; +89 K with its sign) in 11 lowest reported temperatures of growth, most of all on the nitrides, against 79 K for guessing their median. In 11 temperatures of decomposition, many only bounds and none on Cu or Ni, it was off by 264 K (51%; +264 K), or 135 K (26%; +84 K) with graphite, against 66 K. Those figures count as 650 °C the 2 that didn't grow below that, and the 7 that didn't decompose (1 with graphite).", "Against the tabulated enthalpies of 26 whole reactions of 12 precursors (halides, carbonyls and RuO₄), for each molecule of precursor, the mean absolute error was 1.57 eV (47% of the mean size) in rev-vdW-DF2, 1.59 (47%) in r²SCAN+rVV10, 1.94 (57%) in optB88-vdW and 1.76 (52%) in RPBE. Every one was too far uphill in every method, so the methods' spread doesn't show this error. VASP repeated three of them in all but RPBE, and was a further 0.05 to 0.36 eV uphill (2% to 13% of the error). In rev-vdW-DF2, 93 differences between them of over 0.3 eV (5.1 on average) were 15% off, and 95% had the right sign. So rev-vdW-DF2 missed our pass mark (0.5 eV and 15%). For 3 that burn two precursors' ligands, the mean absolute error was 5.53 eV (8.9% of the mean size) in rev-vdW-DF2, 4.46 (7.1%) in r²SCAN+rVV10, 5.67 (9.1%) in optB88-vdW and 4.88 (7.8%) in RPBE. So rev-vdW-DF2 missed our pass mark (the same).", "Against 15 barriers of small molecules on Ru, Rh, Ir and NiAl, derived from measurements (three are those of functionals that match molecular beams, one of them RPBE), the mean absolute error was 0.41 eV (46% of the mean size) in rev-vdW-DF2, 0.50 (55%) in r²SCAN+rVV10, 0.35 (39%) in optB88-vdW and 0.16 (18%) in RPBE. On average rev-vdW-DF2 put the 7 from the gas 0.56 eV (77%) too low, the 5 splittings on the surface 0.29 eV (31%) too low and the 3 recombinations 0.28 eV (22%) too high. In rev-vdW-DF2, 29 differences between them of over 0.2 eV (0.87 on average) were 58% off, and 86% had the right sign. So rev-vdW-DF2 missed our pass mark (0.2 eV and 25%, with differences under 50% off and 85% right in sign). RPBE met it. Trends between faces are barely tested. No measured case had a halogen, a precursor or a large ligand, or was on Mo or a silicide.", "Against 9 binding energies of H, O and small molecules on Ru, Rh and Ir, derived from measurements, the mean absolute error was 0.33 eV (29% of the mean size) in rev-vdW-DF2, 0.49 (43%) in r²SCAN+rVV10, 0.33 (29%) in optB88-vdW and 0.29 (25%) in RPBE. In rev-vdW-DF2, all of them were too strong. RPBE's error is mostly that of NH₃ and two alkanes, which it binds too weakly or not at all. In rev-vdW-DF2, 7 differences between them of over 0.2 eV (0.61 on average) were 25% off, and 100% had the right sign. So rev-vdW-DF2 missed our pass mark (0.2 eV and 25%, with differences under 50% off and 85% right in sign). Trends between faces are barely tested. No measured case had a halogen, a precursor or a large ligand, or was on Mo or a compound."], "this_network": {"fragments": 132, "steps": {"with a saddle": 165, "with no saddle on their lowest proposed path": 4, "with an estimated top": 5, "dropped, since a fragment of theirs falls apart by itself": 2, "left out for want of a value": 1}, "layers": 16, "left_out": ["AlH(hfac)* → AlH* + hfac*"]}, "how_steps_are_given": "Each functional's list is the reaction energy and the barrier (electronic, in eV), and log10 of the rate constant per second at 200, 300 and 400 °C. All are for the bare face, and count from reactants that lie apart, so crowding changes them. A rate is the constant times each reactant's coverage, and a landing's is for one site at its dose's pressure. The bonds and the prefactor are rev-vdW-DF2's, and the prefactor goes with the electronic barrier at 300 °C. The lists of fastest steps rank only scissions, chosen transfers and desorption, and not additions or most other reverse steps, which may be faster.", "cycle": {"simulation": "rev-vdW-DF2's at 400 °C", "outcome": "no growth of CuAl", "route": "A closed route for one unit of film, which doesn't run at any useful rate. It's pieced together from the commonest steps in any of that simulation's cycles, with a preference for taking up a co-reactant and for ordinary by-products.", "net": {"reaction": "Cu(hfac)(cod)(g) + 1/2 [AlI3]2(g) + 10 H2(g) → CuAl(s) + cod(g) + CH3CCH(g) + C2H4(g) + 2 H2O(g) + 6 HF(g) + 3 HI(g)", "electronic energy, and free energy at 200, 300 and 400 °C with each gas at 1 bar, in eV": {"rev-vdW-DF2": [0.2, -1.78, -2.39, -2.98], "r²SCAN+rVV10": [0.34, -1.64, -2.26, -2.84], "optB88-vdW": [0.67, -1.31, -1.93, -2.51], "RPBE": [-1.63, -3.61, -4.23, -4.81]}, "agreement": "The functionals agree on the sign at 300 °C, where they differ by up to 2.30 eV, or 85% of its mean size.", "by_other_methods": {"about": "Enthalpy at 298 K, partly from measurement. The gases and the solid's free atoms are in each method, in Gaussians, with rev-vdW-DF2's vibrations. The atoms condense by their elements' measured enthalpies of sublimation (CRC Handbook, 2000), and a compound forms from its elements in rev-vdW-DF2. It has no spin–orbit coupling, whose lowering of a heavy atom would put deposition further downhill. No rate or simulation uses it. Against the tabulated enthalpies of 12 reductions of gaseous halides and oxides by H₂, the mean absolute error was 0.46 eV (20% of the mean size) in ωB97M-V, 0.55 (23%) in ωB97M(2) and 0.35 (15%) in CCSD(T). So ωB97M-V missed our pass mark (0.5 eV and 15%). On the 26 reactions by which the slabs' methods were checked, the mean absolute error was 0.72 eV (21% of the mean size) in ωB97M-V, 0.85 (25%) in ωB97M(2) and 0.32 (9.4%) in CCSD(T). On the 3 that burn ligands, the mean absolute error was 1.68 eV (2.7% of the mean size) in ωB97M-V, 1.68 (2.7%) in ωB97M(2) and 0.32 (2.1%) in CCSD(T) (on the 1 that gave a value). No scored case had Rh or Ir.", "enthalpy_at_25_°C_eV": {"ωB97M-V": 0.35, "ωB97M(2)": 0.63}}}, "doses": [{"dose": "Cu(hfac)(cod)", "sum": "Cu(hfac)(cod)(g) → Cu(s) + cod(g) + CCCHC(C)O* + 6 F* + O*", "steps": [{"step": "Cu(hfac)(cod)(g) → Cu(hfac)(cod)*", "rev-vdW-DF2": [-3.26, 0.0, 3.6, 3.6, 3.5], "r²SCAN+rVV10": [-3.56, 0.0, 3.6, 3.6, 3.5], "optB88-vdW": [-3.63, 0.0, 3.6, 3.6, 3.5], "RPBE": [-1.13, 0.0, 3.6, 3.6, 3.5]}, {"step": "Cu(hfac)(cod)* → Cu(CF2C(O)CHC(CF3)O)(cod)* + F*, with no saddle by assumption", "note": "Many starts of Cu(hfac)(cod)* fell apart as they relaxed on the learned potential PET-MAD, so the simulation lets it split and rejoin with no saddle, beside any path that has one. DFT didn't test that.", "reaction_energy_eV": {"rev-vdW-DF2": -1.88, "r²SCAN+rVV10": -1.76, "optB88-vdW": -2.05, "RPBE": -1.58}}, {"step": "Cu(CF2C(O)CHC(CF3)O)(cod)* → Cu(cod)* + CF2C(O)CHC(CF3)O*", "rev-vdW-DF2": [-0.77, 10.4, 11.1, 11.6], "r²SCAN+rVV10": [-0.86, 0.35, 10.2, 10.9, 11.5], "optB88-vdW": [-0.56, 0.38, 9.9, 10.7, 11.2], "RPBE": [-0.91, 0.0, 13.0, 13.1, 13.1], "bonds_at_the_saddle": "Cu–O 2.77 Å", "log10_prefactor": 14.0}, {"step": "CF2C(O)CHC(CF3)O* → CF3C(O)CHC(CF)O* + F*", "note": "Its lowest proposed path had no saddle. Any further barrier is the height of a pose on that path over the lowest one.", "rev-vdW-DF2": [-1.8, 0.08, 12.2, 12.3, 12.4], "r²SCAN+rVV10": [-1.74, 0.1, 12.0, 12.1, 12.2], "optB88-vdW": [-1.96, 0.04, 12.5, 12.6, 12.6], "RPBE": [-1.72, 0.14, 11.5, 11.7, 11.9], "log10_prefactor": 13.0}, {"step": "CF3C(O)CHC(CF)O* → CF2C(O)CHC(CF)O* + F*", "rev-vdW-DF2": [-1.53, 0.24, 10.1, 10.5, 10.8], "r²SCAN+rVV10": [-1.55, 0.23, 10.2, 10.6, 10.9], "optB88-vdW": [-1.69, 0.21, 10.4, 10.7, 11.0], "RPBE": [-1.03, 0.4, 8.4, 9.2, 9.7], "bonds_at_the_saddle": "C–F 1.58 Å", "log10_prefactor": 12.6}, {"step": "Cu(cod)* → Cu* + cod*", "rev-vdW-DF2": [0.15, 0.94, 3.1, 4.9, 6.1], "r²SCAN+rVV10": [0.62, 1.47, -2.5, 0.2, 2.2], "optB88-vdW": [-0.08, 0.7, 5.7, 7.0, 7.9], "RPBE": [-0.13, 0.56, 7.2, 8.2, 8.9], "bonds_at_the_saddle": "Cu–C 4.13 Å", "log10_prefactor": 13.2}, {"step": "cod* → cod(g)", "rev-vdW-DF2": [1.38, 1.38, 3.5, 6.0, 7.8], "r²SCAN+rVV10": [1.35, 1.35, 3.8, 6.3, 8.0], "optB88-vdW": [1.53, 1.53, 1.9, 4.7, 6.6], "RPBE": [0.26, 0.26, 13.0, 13.1, 13.1], "log10_prefactor": 18.1}, {"step": "CF2C(O)CHC(CF)O* → CC(O)CHC(CF2)O* + F*", "rev-vdW-DF2": [-2.48, 0.4, 8.9, 9.6, 10.2], "r²SCAN+rVV10": [-2.61, 0.4, 8.9, 9.6, 10.2], "optB88-vdW": [-2.48, 0.42, 8.6, 9.4, 10.0], "RPBE": [-2.77, 0.37, 9.2, 9.9, 10.4], "bonds_at_the_saddle": "C–F 1.72 Å", "log10_prefactor": 13.1}, {"step": "CC(O)CHC(CF2)O* → CC(O)CHC(CF)O* + F*", "rev-vdW-DF2": [-1.58, 0.18, 11.2, 11.5, 11.7], "r²SCAN+rVV10": [-1.69, 0.16, 11.5, 11.7, 11.9], "optB88-vdW": [-1.72, 0.12, 11.9, 12.1, 12.2], "RPBE": [-1.39, 0.28, 10.2, 10.7, 11.0], "bonds_at_the_saddle": "C–F 1.82 Å", "log10_prefactor": 13.1}, {"step": "CC(O)CHC(CF)O* → CC(O)CHC(C)O* + F*", "rev-vdW-DF2": [-2.13, 0.15, 12.2, 12.4, 12.6], "r²SCAN+rVV10": [-2.06, 0.29, 10.7, 11.2, 11.5], "optB88-vdW": [-2.17, 0.09, 12.8, 12.9, 13.0], "RPBE": [-2.11, 0.1, 12.8, 12.9, 13.0], "bonds_at_the_saddle": "C–F 1.93 Å", "log10_prefactor": 13.7}, {"step": "CC(O)CHC(C)O* → CCCHC(C)O* + O*", "rev-vdW-DF2": [-0.87, 0.96, 3.5, 5.2, 6.5], "r²SCAN+rVV10": [-0.66, 1.09, 2.1, 4.1, 5.5], "optB88-vdW": [-1.11, 0.77, 5.5, 6.9, 7.9], "RPBE": [-0.94, 0.9, 4.1, 5.8, 6.9], "bonds_at_the_saddle": "C–O 1.90 Å", "log10_prefactor": 13.7}, {"step": "Cu* → Cu(s)", "reaction_energy_eV": {"rev-vdW-DF2": -0.56, "r²SCAN+rVV10": -0.84, "optB88-vdW": -0.5, "RPBE": -0.47}}]}, {"dose": "AlI3", "sum": "Cu(s) + 1/2 [AlI3]2(g) → CuAl(s) + 3 I*", "steps": [{"step": "[AlI3]2(g) → 2 AlI3*", "times": "1/2", "rev-vdW-DF2": [-4.03, 0.0, 3.1, 1.4, 0.2], "r²SCAN+rVV10": [-4.09, 0.0, 4.0, 2.5, 1.1], "optB88-vdW": [-4.18, 0.0, 3.4, 1.7, 0.4], "RPBE": [-2.27, 0.0, -0.9, -1.9, -2.6]}, {"step": "AlI3* → AlI2* + I*", "rev-vdW-DF2": [-0.08, 0.15, 11.2, 11.5, 11.7], "r²SCAN+rVV10": [-0.01, 0.35, 9.0, 9.7, 10.1], "optB88-vdW": [-0.06, 0.13, 11.4, 11.6, 11.8], "RPBE": [0.0, 0.36, 9.0, 9.7, 10.1], "bonds_at_the_saddle": "Al–I 3.65 Å", "log10_prefactor": 12.8}, {"step": "AlI2* → AlI* + I*", "rev-vdW-DF2": [-0.13, 0.14, 11.1, 11.3, 11.5], "r²SCAN+rVV10": [0.04, 0.36, 8.7, 9.4, 9.9], "optB88-vdW": [-0.18, 0.05, 12.0, 12.1, 12.2], "RPBE": [-0.12, 0.17, 10.8, 11.1, 11.3], "bonds_at_the_saddle": "Al–I 3.35 Å", "log10_prefactor": 12.6}, {"step": "AlI* → Al* + I*", "rev-vdW-DF2": [-0.14, 0.15, 10.7, 11.0, 11.2], "r²SCAN+rVV10": [-0.07, 0.25, 9.6, 10.0, 10.4], "optB88-vdW": [-0.18, 0.15, 10.7, 11.0, 11.2], "RPBE": [-0.14, 0.18, 10.4, 10.7, 11.0], "bonds_at_the_saddle": "Al–I 3.21 Å", "log10_prefactor": 12.3}, {"step": "4 Cu(s) + Al* → Cu4Al(s)", "times": "1/4", "reaction_energy_eV": {"rev-vdW-DF2": -0.73, "r²SCAN+rVV10": -0.99, "optB88-vdW": -0.61, "RPBE": -0.83}}, {"step": "1/3 Cu4Al(s) + Al* → 4/3 CuAl(s)", "times": "3/4", "reaction_energy_eV": {"rev-vdW-DF2": -0.55, "r²SCAN+rVV10": -0.81, "optB88-vdW": -0.44, "RPBE": -0.59}}]}, {"dose": "H2", "sum": "CCCHC(C)O* + 10 H2(g) + 6 F* + 3 I* + O* → CH3CCH(g) + C2H4(g) + 2 H2O(g) + 6 HF(g) + 3 HI(g)", "steps": [{"step": "CCCHC(C)O* → CHCC* + CCO*", "rev-vdW-DF2": [0.82, 1.5, -1.4, 1.3, 3.3], "r²SCAN+rVV10": [0.83, 1.46, -1.0, 1.6, 3.5], "optB88-vdW": [0.73, 1.5, -1.4, 1.4, 3.3], "RPBE": [0.56, 1.14, 2.5, 4.5, 6.0], "bonds_at_the_saddle": "C–C 2.09 Å", "log10_prefactor": 14.5}, {"step": "CCO* → C2* + O*", "rev-vdW-DF2": [-0.35, 0.79, 4.6, 6.0, 7.0], "r²SCAN+rVV10": [-0.41, 0.9, 3.5, 5.1, 6.2], "optB88-vdW": [-0.48, 0.73, 5.3, 6.5, 7.4], "RPBE": [-0.19, 1.17, 0.6, 2.7, 4.1], "bonds_at_the_saddle": "C–O 1.77 Å", "log10_prefactor": 13.0}, {"step": "H2(g) → H2*", "times": "10", "rev-vdW-DF2": [-0.05, 0.0, 5.8, 5.7, 5.7], "r²SCAN+rVV10": [-0.05, 0.0, 5.8, 5.7, 5.7], "optB88-vdW": [-0.06, 0.0, 5.8, 5.7, 5.7], "RPBE": [0.01, 0.01, 5.8, 5.7, 5.7]}, {"step": "H2* → 2 H*", "times": "10", "rev-vdW-DF2": [-0.36, 0.49, 6.2, 6.9, 7.3], "r²SCAN+rVV10": [-0.34, 0.64, 4.6, 5.6, 6.2], "optB88-vdW": [-0.46, 0.47, 6.5, 7.1, 7.5], "RPBE": [-0.26, 0.63, 4.7, 5.7, 6.3], "bonds_at_the_saddle": "H–H 0.97 Å", "log10_prefactor": 11.2}, {"step": "CHCC* + H* → CH2CC*", "rev-vdW-DF2": [-0.56, 0.68, 6.1, 7.3, 8.1], "r²SCAN+rVV10": [-0.63, 0.71, 5.7, 7.0, 7.9], "optB88-vdW": [-0.45, 0.74, 5.4, 6.7, 7.6], "RPBE": [-0.51, 0.66, 6.3, 7.5, 8.3], "bonds_at_the_saddle": "C–H 1.72 Å", "log10_prefactor": 13.2}, {"step": "CH2CC* + H* → CH3CC*", "rev-vdW-DF2": [-0.06, 1.26, -0.5, 1.8, 3.5], "r²SCAN+rVV10": [-0.13, 1.23, -0.2, 2.1, 3.7], "optB88-vdW": [-0.03, 1.38, -1.7, 0.8, 2.6], "RPBE": [-0.42, 1.34, -1.3, 1.2, 2.9], "bonds_at_the_saddle": "C–H 1.68 Å", "log10_prefactor": 12.9}, {"step": "CH3CC* + H* → CH3CCH*", "rev-vdW-DF2": [-0.78, 0.79, 3.9, 5.3, 6.3], "r²SCAN+rVV10": [-0.76, 0.82, 3.6, 5.0, 6.1], "optB88-vdW": [-0.75, 0.9, 2.7, 4.3, 5.4], "RPBE": [-0.77, 1.06, 1.0, 2.9, 4.2], "bonds_at_the_saddle": "C–H 1.83 Å", "log10_prefactor": 12.2}, {"step": "CH3CCH* → CH3CCH(g)", "rev-vdW-DF2": [1.94, 1.94, -3.0, 0.5, 2.9], "r²SCAN+rVV10": [1.94, 1.94, -2.9, 0.5, 2.9], "optB88-vdW": [2.07, 2.07, -4.3, -0.6, 1.9], "RPBE": [1.35, 1.35, 3.3, 5.7, 7.3], "log10_prefactor": 17.6}, {"step": "C2* + H* → CHC*", "rev-vdW-DF2": [-0.29, 0.59, 6.5, 7.6, 8.3], "r²SCAN+rVV10": [-0.19, 0.69, 5.5, 6.8, 7.6], "optB88-vdW": [-0.25, 0.66, 5.8, 7.0, 7.9], "RPBE": [-0.43, 0.7, 5.4, 6.6, 7.5], "bonds_at_the_saddle": "C–H 1.77 Å", "log10_prefactor": 12.8}, {"step": "CHC* + H* → C2H2*", "rev-vdW-DF2": [-0.93, 0.63, 5.5, 6.6, 7.4], "r²SCAN+rVV10": [-0.93, 0.64, 5.4, 6.5, 7.3], "optB88-vdW": [-0.89, 0.76, 4.1, 5.5, 6.5], "RPBE": [-0.95, 0.85, 3.1, 4.7, 5.7], "bonds_at_the_saddle": "C–H 1.67 Å", "log10_prefactor": 12.2}, {"step": "C2H2* + H* → CH2CH*", "rev-vdW-DF2": [-0.24, 0.78, 4.9, 6.3, 7.3], "r²SCAN+rVV10": [-0.21, 0.87, 4.0, 5.5, 6.6], "optB88-vdW": [-0.16, 0.85, 4.2, 5.7, 6.8], "RPBE": [-0.18, 0.85, 4.2, 5.7, 6.8], "bonds_at_the_saddle": "C–H 1.55 Å", "log10_prefactor": 13.2}, {"step": "CH2CH* + H* → C2H4*", "rev-vdW-DF2": [-0.82, 0.51, 7.8, 8.8, 9.5], "r²SCAN+rVV10": [-1.0, 0.4, 9.0, 9.8, 10.3], "optB88-vdW": [-0.73, 0.59, 6.9, 8.1, 8.8], "RPBE": [-0.92, 0.5, 8.0, 8.9, 9.5], "bonds_at_the_saddle": "C–H 1.92 Å", "log10_prefactor": 13.3}, {"step": "C2H4* → C2H4(g)", "rev-vdW-DF2": [1.38, 1.38, 2.6, 5.0, 6.7], "r²SCAN+rVV10": [1.38, 1.38, 2.6, 5.1, 6.8], "optB88-vdW": [1.48, 1.48, 1.5, 4.2, 6.0], "RPBE": [0.81, 0.81, 8.6, 10.0, 11.0], "log10_prefactor": 17.2}, {"step": "F* + H* → HF*", "times": "6", "rev-vdW-DF2": [1.7, 1.77, -5.6, -2.2, 0.1], "r²SCAN+rVV10": [1.68, 1.75, -5.3, -2.0, 0.3], "optB88-vdW": [1.9, 1.97, -7.7, -4.0, -1.4], "RPBE": [1.69, 1.82, -5.7, -2.5, -0.2], "bonds_at_the_saddle": "F–H 1.20 Å", "log10_prefactor": 13.3}, {"step": "HF* → HF(g)", "times": "6", "rev-vdW-DF2": [0.42, 0.42, 10.6, 11.3, 11.8], "r²SCAN+rVV10": [0.51, 0.51, 9.7, 10.6, 11.2], "optB88-vdW": [0.42, 0.42, 10.6, 11.3, 11.8], "RPBE": [0.16, 0.16, 13.0, 13.1, 13.1], "log10_prefactor": 15.0}, {"step": "H* + I* → HI*", "times": "3", "rev-vdW-DF2": [1.73, 1.8, -5.9, -2.6, -0.2], "r²SCAN+rVV10": [1.77, 1.84, -6.3, -2.8, -0.4], "optB88-vdW": [1.85, 1.91, -7.1, -3.5, -1.0], "RPBE": [1.68, 1.73, -5.2, -1.9, 0.3], "bonds_at_the_saddle": "I–H 1.65 Å", "log10_prefactor": 13.3}, {"step": "HI* → HI(g)", "times": "3", "rev-vdW-DF2": [0.38, 0.38, 10.9, 11.5, 11.8], "r²SCAN+rVV10": [0.38, 0.38, 10.9, 11.5, 11.9], "optB88-vdW": [0.42, 0.42, 10.5, 11.1, 11.6], "RPBE": [-0.02, 0.0, 13.0, 13.1, 13.1], "log10_prefactor": 14.8}, {"step": "H* + O* → OH*", "times": "2", "rev-vdW-DF2": [0.05, 1.01, 2.9, 4.7, 5.9], "r²SCAN+rVV10": [-0.08, 0.96, 3.4, 5.1, 6.3], "optB88-vdW": [0.21, 1.17, 1.2, 3.3, 4.7], "RPBE": [-0.01, 1.03, 2.6, 4.5, 5.7], "bonds_at_the_saddle": "O–H 1.45 Å", "log10_prefactor": 13.5}, {"step": "OH* + H* → H2O*", "times": "2", "rev-vdW-DF2": [0.88, 1.3, -0.4, 2.0, 3.7], "r²SCAN+rVV10": [0.74, 1.37, -1.1, 1.4, 3.2], "optB88-vdW": [1.07, 1.41, -1.5, 1.1, 2.9], "RPBE": [0.77, 1.29, -0.2, 2.1, 3.7], "bonds_at_the_saddle": "O–H 1.32 Å", "log10_prefactor": 13.4}, {"step": "H2O* → H2O(g)", "times": "2", "rev-vdW-DF2": [0.76, 0.76, 8.1, 9.4, 10.2], "r²SCAN+rVV10": [0.89, 0.89, 6.8, 8.3, 9.3], "optB88-vdW": [0.76, 0.76, 8.1, 9.3, 10.2], "RPBE": [0.42, 0.42, 11.7, 12.4, 12.8], "log10_prefactor": 16.0}]}]}, "competing_reactions": {"fastest_steps_of_each_reactant_and_ligand": {"Cu(hfac)(cod)*": [{"step": "Cu(hfac)(cod)* → Cu(cod)* + hfac*", "note": "Its lowest proposed path had no saddle. Any further barrier is the height of a pose on that path over the lowest one.", "rev-vdW-DF2": [-0.78, 0.0, 13.0, 13.1, 13.1], "r²SCAN+rVV10": [-0.73, 0.0, 13.0, 13.1, 13.1], "optB88-vdW": [-0.65, 0.0, 13.0, 13.1, 13.1], "RPBE": [-0.47, 0.35, 9.1, 9.7, 10.2], "log10_prefactor": 13.1}, {"step": "Cu(hfac)(cod)* → Cu(CF2C(O)CHC(CF3)O)(cod)* + F*, with no saddle by assumption", "values": "as above"}, {"step": "Cu(hfac)(cod)* → Cu(hfac)* + cod*", "rev-vdW-DF2": [-0.75, 0.47, 9.0, 9.8, 10.4], "r²SCAN+rVV10": [-0.55, 0.67, 6.8, 8.0, 8.9], "optB88-vdW": [-0.78, 0.43, 9.4, 10.1, 10.7], "RPBE": [-0.61, 0.52, 8.5, 9.4, 10.0], "bonds_at_the_saddle": "Cu–C 3.60 Å", "log10_prefactor": 14.0}, {"step": "Cu(hfac)(cod)* → Cu(hfac)(cod)(g)", "rev-vdW-DF2": [3.26, 3.26, -14.7, -8.7, -4.5], "r²SCAN+rVV10": [3.56, 3.56, -17.8, -11.3, -6.8], "optB88-vdW": [3.63, 3.63, -18.6, -11.9, -7.3], "RPBE": [1.13, 1.13, 8.1, 10.1, 11.4], "log10_prefactor": 20.0}], "AlI3*": [{"step": "AlI3* → AlI2* + I*", "values": "as above"}, {"step": "AlI3* → AlI3(g)", "rev-vdW-DF2": [2.52, 2.52, -8.8, -4.3, -1.2], "r²SCAN+rVV10": [2.61, 2.61, -9.8, -5.2, -1.9], "optB88-vdW": [2.61, 2.61, -9.8, -5.1, -1.9], "RPBE": [1.45, 1.45, 2.6, 5.0, 6.8], "log10_prefactor": 17.8}], "H2*": [{"step": "H2* → H2(g)", "rev-vdW-DF2": [0.05, 0.05, 12.0, 12.0, 11.9], "r²SCAN+rVV10": [0.05, 0.05, 12.1, 12.0, 11.9], "optB88-vdW": [0.06, 0.06, 11.9, 11.9, 11.8], "RPBE": [-0.01, 0.0, 12.7, 12.5, 12.4], "log10_prefactor": 12.4}, {"step": "H2* → 2 H*", "values": "as above"}], "cod*": [{"step": "cod* → cod(g)", "values": "as above"}, {"step": "cod* → cyclo[CH2CH2CHCHCH2CHCHCH]* + H*", "rev-vdW-DF2": [0.24, 0.92, 4.1, 5.5, 6.5], "r²SCAN+rVV10": [0.3, 0.96, 3.6, 5.1, 6.2], "optB88-vdW": [0.18, 0.94, 3.8, 5.3, 6.3], "RPBE": [0.57, 1.26, 0.4, 2.5, 4.0], "bonds_at_the_saddle": "C–H 1.81 Å", "log10_prefactor": 13.6}], "hfac*": [{"step": "hfac* → CF2C(O)CHC(CF3)O* + F*", "rev-vdW-DF2": [-1.87, 0.01, 12.6, 12.6, 12.6], "r²SCAN+rVV10": [-1.89, 0.0, 12.9, 12.8, 12.8], "optB88-vdW": [-1.96, 0.0, 12.7, 12.7, 12.7], "RPBE": [-2.03, 0.06, 12.0, 12.1, 12.1], "bonds_at_the_saddle": "C–F 1.57 Å", "log10_prefactor": 12.6}, {"step": "hfac* → CF3C(O)CC(CF3)O* + H*", "rev-vdW-DF2": [0.68, 1.77, -3.5, -0.4, 1.7], "r²SCAN+rVV10": [0.75, 1.81, -3.9, -0.8, 1.4], "optB88-vdW": [0.67, 1.91, -4.9, -1.7, 0.6], "RPBE": [0.55, 1.67, -2.4, 0.5, 2.5], "bonds_at_the_saddle": "C–H 1.56 Å", "log10_prefactor": 15.1}]}, "the_precursor_alone": {"about": "One dose and purge of the precursor on the clean face at 400 °C, in rev-vdW-DF2's simulation.", "gases_given_off_less_taken_up_per_nm2": {"Cu(hfac)(cod)(g)": -1.1, "H2(g)": 0.86, "cod(g)": 0.52, "cyclo[CHCHCHCHCHCHCHCH](g)": 0.34, "cyclo[CH2CH2CHCHCHCHCHCH](g)": 0.19}, "left_on_each_nm2": {"F*": 6.3, "O*": 1.1, "CCCHC(C)O*": 1.0, "Al*": 0.78, "Cu*": 0.3}, "one_of_its_routes": "4/5 CuAl(s) + Cu(hfac)(cod)(g) → 1/5 Cu9Al4(s) + cod(g) + CCCHC(C)O* + 6 F* + O*", "steps": [{"step": "Cu(hfac)(cod)(g) → Cu(hfac)(cod)*", "values": "as above"}, {"step": "Cu(hfac)(cod)* → Cu(CF2C(O)CHC(CF3)O)(cod)* + F*, with no saddle by assumption", "values": "as above"}, {"step": "Cu(CF2C(O)CHC(CF3)O)(cod)* → Cu(cod)* + CF2C(O)CHC(CF3)O*", "values": "as above"}, {"step": "CF2C(O)CHC(CF3)O* → CF3C(O)CHC(CF)O* + F*", "values": "as above"}, {"step": "CF3C(O)CHC(CF)O* → CF2C(O)CHC(CF)O* + F*", "values": "as above"}, {"step": "Cu(cod)* → Cu* + cod*", "values": "as above"}, {"step": "cod* → cod(g)", "values": "as above"}, {"step": "CF2C(O)CHC(CF)O* → CC(O)CHC(CF2)O* + F*", "values": "as above"}, {"step": "CC(O)CHC(CF2)O* → CC(O)CHC(CF)O* + F*", "values": "as above"}, {"step": "CC(O)CHC(CF)O* → CC(O)CHC(C)O* + F*", "values": "as above"}, {"step": "CC(O)CHC(C)O* → CCCHC(C)O* + O*", "values": "as above"}, {"step": "Cu* → Cu(s)", "values": "as above"}, {"step": "9/5 CuAl(s) → 1/5 Cu9Al4(s) + Al*", "times": "4/9", "reaction_energy_eV": {"rev-vdW-DF2": 0.4, "r²SCAN+rVV10": 0.63, "optB88-vdW": 0.31, "RPBE": 0.45}}, {"step": "9/4 Cu(s) + Al* → 1/4 Cu9Al4(s)", "times": "4/9", "reaction_energy_eV": {"rev-vdW-DF2": -0.84, "r²SCAN+rVV10": -1.13, "optB88-vdW": -0.69, "RPBE": -0.91}}]}, "by_thermodynamics": {"about": "Each reactant's most favourable overall reaction by itself or with the film, whatever its rate, among the calculated solids and this network's gases, by rev-vdW-DF2's free energy at 300 °C.", "Cu(hfac)(cod)": {"reaction": "151/5 CuAl(s) + Cu(hfac)(cod)(g) → 52/15 Cu9Al4(s) + 2/3 Al2O3(s) + 13/4 Al4C3(s) + 2 AlF3(s) + 13/4 CH4(g)", "electronic energy, and free energy at 200, 300 and 400 °C with each gas at 1 bar, in eV": {"rev-vdW-DF2": [-27.51, -28.57, -28.67, -28.8], "r²SCAN+rVV10": [-30.35, -31.41, -31.51, -31.64], "optB88-vdW": [-30.02, -31.08, -31.18, -31.31], "RPBE": [-22.16, -23.22, -23.32, -23.45]}, "agreement": "The functionals agree on the sign at 300 °C, where they differ by up to 8.19 eV, or 29% of its mean size."}, "AlI3": "none", "H2": "none"}, "decomposition_in_the_gas": {"method": "Single points in Gaussian bases in our DFT code, on PBE0-D3(BJ) structures, for the single steps that a search with the learned potential OrbMol-v2 found likeliest. Saddles have transition-state theory's rates, and bonds that break without one a ceiling, from rejoining at every collision. The rates are for 10 Pa of the vapour in 100 Pa of N2, and are forward ones alone, so less is lost where the products rejoin. Surfaces, chains and routes of several steps aren't counted, and can be far faster. Against 5 measured rates of silanes' and aluminium alkyls' eliminations at high pressure, the rates were off by a mean factor of 18.1 in ωB97M-V, 19.8 in PBE0-D3(BJ) and 86.0 in r²SCAN-D4. As free-energy barriers, in ωB97M-V, 8 differences between them of over 0.2 eV (0.68 on average) were 29% off, and 100% had the right sign. So ωB97M-V missed our pass mark (tenfold, with differences under 50% off and 85% right in sign). No transition metal's rate was checked, nor the slowing at low pressure. These rates aren't in the simulation.", "Cu(hfac)(cod)": {"fastest_at_400_°C": "Cu(hfac)(cod) → Cu(hfac) + cod", "doubts": ["A cyclic diene can pass its hydrogens to the metal and on to another ligand, or lose them as H2, in several steps, which the total lacks."], "log10 of a ceiling on the calculated channels' forward rate per second at 200, 300 and 400 °C": {"ωB97M-V": [0.4, 3.7, 6.0], "PBE0-D3(BJ)": [-0.7, 2.9, 5.3], "r²SCAN-D4": [-4.5, -0.3, 2.7], "ωB97M(2)": [-2.8, 1.1, 3.8]}}, "AlI3": {"fastest_at_400_°C": "AlI3 → AlI2 + I", "log10 of a ceiling on the calculated channels' forward rate per second at 200, 300 and 400 °C": {"ωB97M-V": [-21.0, -15.3, -11.3], "PBE0-D3(BJ)": [-20.9, -15.2, -11.2], "r²SCAN-D4": [-20.4, -14.8, -10.9], "ωB97M(2)": [-22.0, -16.1, -12.0], "CCSD(T)": [-21.9, -16.1, -12.0]}, "notes_on_the_results": {"doubts": ["The splitting of Al2I6 isn't counted as decomposition. In ωB97M-V, 14.1% of the formula units in 10 Pa are single AlI3 at 100 °C, and 100% at 400 °C. The total lacks their reactions with each other, and the oligomers' own channels."]}}, "H2": {"fastest_at_400_°C": "H2 → 2 H", "log10 of a ceiling on the calculated channels' forward rate per second at 200, 300 and 400 °C": {"ωB97M-V": [-39.8, -31.6, -25.8], "PBE0-D3(BJ)": [-38.0, -30.1, -24.5], "r²SCAN-D4": [-39.4, -31.3, -25.6], "ωB97M(2)": [-39.8, -31.6, -25.8], "CCSD(T)": [-40.2, -31.9, -26.1]}}}}, "simulated_growth": {"about": "Simulated every 25 °C. Growth is the metal's atoms a nm² in the last cycle, and counts from 0.15. It's unlimited, as in chemical vapour deposition, if it's over 30 or if a dose of the precursor by itself still deposits over a quarter as much after 200 to 1,900 s of it, on the shared steps, which lack any traps or routes that this cycle's add. That deposit may then still be changing, by tenfold or more. What one reactant deposits otherwise is named at about that share, and etching is a net loss of the metal. Such rates assume an endless supply of gas. Self-limited growth needn't be saturated, since the cycle may clear the residues that stop a reactant by itself. A window is where growth is self-limited, the metal's share of the deposit is within 9 at.% of the film's, the precursor doesn't go on depositing with its residues, and no foreign solid is named. One is named only if it's favoured at the end of every dose (in unlimited growth, of the precursor's), among the elements and the incomplete set of compounds, nearly all binary, that were calculated. The face also has to hold over one atom a nm² of each of its foreign elements, even if only in whole ligands, so a solid may be favoured within a window too. Of several, the one that gains most for each of its atoms is named, though another may be more stable. All four functionals put every checked deposition from a halide, a carbonyl or RuO4 too far uphill, by about half of its enthalpy's mean size, so a lack of growth, or etching, may be false even where they agree.", "doubt": "As the precursor lands, a ligand already lets go of much of its hold on the metal, so its binding includes that, and its first barriers aren't those of the whole molecule. Whether a search finds such a form is partly chance, and can make similar precursors' binding differ by over 2 eV. The precursor's carbon has no sink in the model's main runs, so any that stays shuts the face, and limits the growth by assumption. A lack of deposition by the precursor alone, or a window's upper end, is therefore no sign that it's stable. In the other limit, if its carbon can also become graphite with no barrier, which may be too easy, the precursor alone still stops up to 650 °C in rev-vdW-DF2. Other residues, or fragments that don't reach bare C, can still shut the face, so that is no sign of stability either. Up to 400 °C the film is etched as CuI in only some functionals (325 to 400 °C in RPBE), so that may be their error. At 325 °C that gas's vapour pressure is about 1e-6 Pa in rev-vdW-DF2, 1e-10 Pa in r²SCAN+rVV10, 1e-7 Pa in optB88-vdW and 1e1 Pa in RPBE. Near or below the simulated amounts of F* and O*, DFT's layers rebuild the face or react, so their saturation is unsure, and a real face may go on reacting.", "rev-vdW-DF2": {"outcomes": {"50 to 325 °C": "no growth of CuAl, with solid Al2O3 favoured", "350 to 450 °C": "no growth of CuAl", "475 to 525 °C": "etching", "550 to 650 °C": "etching; a dose converts or removes nearly all of the main solid within reach, so the amounts may depend on that assumed depth"}, "°C": [100, 150, 200, 250, 300, 350, 400], "Cu in a cycle": [0, 0, 0, -0.01, -0.018, 0.0065, 0], "Al in a cycle": [0, 0, -0.013, -0.012, -0.021, 0, 0], "Cu from the precursor alone, with no sink for its carbon": [0, 0, 0, 0, 0, 0, 0], "Cu from the precursor alone, if its residues can form solids, and its carbon graphite, with no barrier": [0, 0, 0, 0, 0, 0, 0], "still_changing_in_the_last_cycle": "225 to 250 and 300 to 350 °C", "where_the_film_loses_almost_only_Al,_which_can't_last": "200 °C", "earlier_cycles_that_did_grow_where_the_last_doesn't,_if_ten_or_more": {"400 °C": 14}, "C left in broken ligands by its first dose": [5.7, 5.7, 5.7, 5.6, 5.4, 5.2, 5.2], "at_400_°C_where_the_cycles_give_no_growth": {"left_on_each_nm2": {"O*": 11, "Cu*": 8.2, "I*": 4.8, "CuI*": 0.13}}}, "r²SCAN+rVV10": {"outcomes": {"50 to 650 °C": "no growth of CuAl, with solid Al2O3 favoured"}, "°C": [100, 150, 200, 250, 300, 350, 400], "Cu in a cycle": [0, 0, 0, 0, 0.0092, 0, 0], "Al in a cycle": [0, 0, 0, 0, 0, 0, 0], "Cu from the precursor alone, with no sink for its carbon": [0.019, 0, 0, 0, 0, 0, 0], "Cu from the precursor alone, if its residues can form solids, and its carbon graphite, with no barrier": [0.019, 0, 0, 0, 0, 0, 0], "still_changing_in_the_last_cycle": "350 °C", "C left in broken ligands by its first dose": [4.3, 6.0, 6.3, 6.1, 5.8, 5.8, 5.7], "at_400_°C_where_the_cycles_give_no_growth": {"left_on_each_nm2": {"O*": 11, "I*": 3.7, "Cu*": 1.5}, "most_limiting_step": "None was confirmed. Making H* + I* → HI* ten times faster both ways raises the growth a few cycles later from 0.00029 to 0.028, the most of 32 tried that pile up no residue, but that gain fades. Over the last 20 of 200 more cycles the mean growth is 0.00015 with that haste, and 0.00015 without. No other step was followed so long."}}, "optB88-vdW": {"outcomes": {"50 to 250 °C": "no growth of CuAl, with solid Al2O3 favoured", "275 °C": "no growth of CuAl, with solid C favoured", "300 °C": "no growth of CuAl, with solid Al2O3 favoured", "325 to 450 °C": "no growth of CuAl", "475 to 525 °C": "etching", "550 to 650 °C": "etching; a dose converts or removes nearly all of the main solid within reach, so the amounts may depend on that assumed depth"}, "°C": [100, 150, 200, 250, 300, 350, 400], "Cu in a cycle": [0, 0, 0, -0.016, 0, 0.011, 0], "Al in a cycle": [-0.0069, 0, -0.011, -0.026, -0.049, 0, 0], "Cu from the precursor alone, with no sink for its carbon": [0, 0, 0, 0, 0, 0, 0], "Cu from the precursor alone, if its residues can form solids, and its carbon graphite, with no barrier": [0, 0, 0, 0, 0, 0, 0], "still_changing_in_the_last_cycle": "200 to 275 and 400 to 425 °C", "where_the_film_loses_almost_only_Al,_which_can't_last": "75 to 100, 175 and 300 °C", "C left in broken ligands by its first dose": [6.7, 6.0, 5.7, 5.7, 5.7, 5.6, 5.6], "at_400_°C_where_the_cycles_give_no_growth": {"left_on_each_nm2": {"O*": 10, "Cu*": 8.2, "I*": 5.2, "F*": 0.57}, "most_limiting_step": "The face is still slowly filling with O, of which the doses remove less than they bring."}}, "RPBE": {"outcomes": {"50 to 225 °C": "no growth of CuAl, with solid Al2O3 favoured", "250 to 300 °C": "no growth of CuAl, with solid C favoured", "325 to 375 °C": "etching, with solid C favoured", "400 to 450 °C": "etching, with solid C favoured; a dose converts or removes nearly all of the main solid within reach, so the amounts may depend on that assumed depth", "475 to 650 °C": "etching; a dose converts or removes nearly all of the main solid within reach, so the amounts may depend on that assumed depth"}, "°C": [100, 150, 200, 250, 300, 350, 400], "Cu in a cycle": [0, 0, -0.015, 0, -0.033, -0.62, -7.5], "Al in a cycle": [0, -0.0065, -0.016, -0.014, -0.039, -0.62, -7.5], "Cu from the precursor alone, with no sink for its carbon": [0, 0, 0, 0, 0, 0, 0], "Cu from the precursor alone, if its residues can form solids, and its carbon graphite, with no barrier": [0, 0, 0, 0, 0, 0, 0], "still_changing_in_the_last_cycle": "200 to 250 °C", "where_the_film_loses_almost_only_Al,_which_can't_last": "150 to 175 °C", "C left in broken ligands by its first dose": [3.9, 3.7, 3.5, 3.4, 3.3, 3.1, 3.0], "at_300_°C_where_the_cycles_give_no_growth": {"left_on_each_nm2": {"Cu*": 8.2, "F*": 5.2, "I*": 2.3, "O*": 1.8}}}, "rev-vdW-DF2, if every adsorbate crowds every other": {"50 to 325 °C": "no growth of CuAl, with solid Al2O3 favoured", "350 to 500 °C": "no growth of CuAl, with solid C favoured", "525 to 625 °C": "no growth of CuAl, with solid Al2O3 favoured", "650 °C": "etching, with solid Al2O3 favoured"}, "rev-vdW-DF2, if a metal atom can join or leave the film with one halogen, as at a kink": {"50 to 325 °C": "no growth of CuAl, with solid Al2O3 favoured", "350 to 450 °C": "no growth of CuAl", "475 to 525 °C": "etching", "550 to 650 °C": "etching; a dose converts or removes nearly all of the main solid within reach, so the amounts may depend on that assumed depth"}}, "one_simulated_cycle": {"about": "Cycle 100 of rev-vdW-DF2's simulation at 400 °C, on each nm². Only the largest amounts are given.", "doses": [{"dose": "Cu(hfac)(cod)", "gases_given_off_less_taken_up": {}, "left_after_its_purge": {"O*": 11, "Cu*": 8.2, "I*": 4.8, "CuI*": 0.13}, "change_in_solids": {}}, {"dose": "AlI3", "gases_given_off_less_taken_up": {"AlI(g)": 0.88, "AlI3(g)": -0.88, "I2(g)": 0.61, "I(g)": 0.082}, "left_after_its_purge": {"O*": 11, "Cu*": 8.2, "I*": 5.2, "CuI*": 0.12}, "change_in_solids": {}}, {"dose": "H2", "gases_given_off_less_taken_up": {"HI(g)": 0.43, "H2(g)": -0.22, "I(g)": 0.005}, "left_after_its_purge": {"O*": 11, "Cu*": 8.2, "I*": 4.8, "CuI*": 0.13}, "change_in_solids": {}}]}, "simulated_window_up_to_400_°C": {"rev-vdW-DF2": "none", "r²SCAN+rVV10": "none", "optB88-vdW": "none", "RPBE": "none", "agreement": "No functional has one.", "rev-vdW-DF2, if every adsorbate crowds every other": "none", "rev-vdW-DF2, if the steps whose tops weren't found have no barrier": "none", "rev-vdW-DF2, if a metal atom can join or leave the film with one halogen, as at a kink": "none"}}